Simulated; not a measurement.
{"material": "amorphous Ge₃₄Se₅₁Te₁₅", "family": "infrared chalcogenide glasses", "design": {"base": "Se", "second": "Te", "second_percent": 15, "third": "Ge", "third_percent": 34, "fourth": null, "fourth_percent": 0}, "nominal_atomic_percent": {"Ge": 34.0, "Se": 51.0, "Te": 15.0}, "method": "One cell of this glass, which learned potentials quenched from the melt and DFT then relaxed. One cell's values scatter about the glass's. The melts were cooled under a load, which was chosen to bring six trial glasses near their measured densities. So fast a quench leaves more disorder than a real glass has, and the composition may really crystallise or unmix. VASP then calculated the cells in r²SCAN+rVV10 at one k-point, without spin. A cell counts as relaxed if no force is over 0.15 eV/Å. A learned potential proposes how the ions follow a strain or a field, and directions in which it slides are pinned. That can leave one cell's modulus a fifth too high. The moduli are Voigt's averages, an upper bound. Neighbours are counted within 0.4 Å of the sum of their covalent radii but not across four-membered rings, and their means are over the atoms. The mean bond length averages each kind of bond's median. The formation energy is from the elements' crystals and molecules, whose runs had their own cutoff and k-meshes, with no correction. The electrons' responses are plain r²SCAN's. The spectrum is of independent electrons on a finer mesh, with the empty bands raised by HSE06's shift. Tauc's line is fitted where α is 100,000 to 400,000 per cm. The index is at 1550 nm, from that spectrum alone. The index leaves out the defects' absorption, below the Tauc gap or under 0.25 eV in r²SCAN. A nearly gapless cell's index can be a fifth from the others'.", "check_against_measurements": {"summary": "Against measurements on chalcogenide films and glasses, this method's mean error, and its root-mean-square error in a change, were: density 3% low and 4% (32 cases, and 1 with no value); Young's modulus 14% low and 20% (32 cases); index 7% high and 11% (18 cases); dielectric constant κ 4% high and 24% (8 cases, and 2 with no value); Tauc gap 22% low and 29% (27 cases). Over amorphous materials of all sorts, they were 1% high and 2% for 50 bond lengths, and 1% high and 13% for 53 coordination numbers. Between like materials the Tauc gap did no better than predicting no change. There were too few cases to judge dielectric constant κ. No formation energy or thermal conductivity was compared.", "properties": {"density": {"bar": "met", "least_change_taken_as_resolved": "10%"}, "Young's modulus": {"bar": "missed, with an error in a change of 20%, against a bar of 13% and 44% for predicting no change", "least_change_taken_as_resolved": "22%"}, "refractive index": {"bar": "missed, with an error in a change of 11%, against a bar of 3.5% and 22% for predicting no change", "least_change_taken_as_resolved": "13%"}, "mean bond length": {"bar": "missed, with an error in a change of 2.7% among films, against a bar of 2% and 22% for predicting no change", "least_change_taken_as_resolved": "4%"}, "mean coordination number": {"bar": "missed, with an error in a change of 13% (15% among films), against a bar of 10% and 69% for predicting no change", "least_change_taken_as_resolved": "17%"}}, "failed": {"Tauc gap, between like materials": "an error in a change of 29%, against a bar of 9% and 24% for predicting no change"}}, "atoms_in_the_cell": {"Ge": 34, "Se": 51, "Te": 15}, "density_g_per_cm3": 4.627, "youngs_modulus_gpa": 18.775, "mean_coordination": 2.64, "mean_bond_length_angstrom": 2.45, "formation_energy_ev_per_atom": -0.135, "static_dielectric_constant": 12.395, "refractive_index": 2.955, "tauc_gap_ev": 0.944, "bulk_modulus_gpa": 15.992, "shear_modulus_gpa": 7.197, "electronic_dielectric_constant": 8.066, "hse06_gap_between_levels_at_gamma_ev": 1.148, "failures": [], "structure_from_the_learned_potential": {"cubic_cell_side_angstrom": 14.397, "positions_angstrom": {"Ge": [[12.068, 6.644, 0.57], [7.718, 8.898, 5.925], [10.572, 4.74, 3.282], [4.675, 14.388, 9.13], [5.701, 6.806, 7.556], [14.132, 12.614, 3.818], [2.865, 6.218, 10.883], [10.147, 8.2, 3.21], [1.985, 0.597, 14.371], [10.454, 11.695, 10.779], [13.837, 13.631, 12.136], [5.66, 11.353, 0.969], [11.326, 10.697, 8.496], [5.827, 3.056, 10.62], [13.159, 5.498, 8.938], [5.734, 3.202, 6.932], [2.351, 10.59, 4.752], [7.751, 14.175, 4.718], [10.769, 14.237, 13.701], [14.083, 7.215, 12.044], [4.854, 7.871, 1.425], [11.057, 0.939, 3.038], [7.091, 12.385, 7.124], [12.159, 2.941, 6.191], [5.491, 5.837, 12.995], [4.257, 4.385, 3.601], [1.281, 8.529, 9.016], [1.447, 12.444, 9.283], [13.33, 9.487, 3.953], [2.904, 13.356, 3.017], [11.412, 0.034, 8.712], [10.589, 6.726, 11.482], [11.981, 2.898, 0.085], [3.075, 3.095, 12.894]], "Se": [[3.213, 8.707, 14.271], [6.851, 3.889, 12.593], [10.536, 1.995, 7.626], [8.764, 10.359, 11.982], [12.466, 11.204, 2.614], [14.312, 10.833, 5.681], [5.249, 12.174, 8.579], [7.436, 3.123, 5.253], [1.36, 12.875, 13.619], [5.328, 9.812, 2.699], [6.355, 0.757, 10.616], [1.636, 11.463, 2.402], [5.191, 7.046, 11.028], [9.656, 13.919, 10.273], [3.414, 5.158, 14.012], [0.823, 2.39, 13.279], [3.451, 3.381, 10.529], [2.617, 6.71, 8.414], [2.937, 13.739, 10.661], [2.997, 13.08, 5.313], [4.298, 4.924, 6.143], [11.065, 1.807, 12.457], [10.998, 8.701, 1.016], [4.216, 1.248, 13.793], [1.718, 0.919, 2.332], [8.719, 9.92, 3.934], [1.464, 8.657, 11.423], [10.698, 5.325, 13.525], [4.128, 6.832, 3.376], [11.614, 12.713, 7.16], [8.092, 6.728, 6.63], [10.673, 4.699, 5.643], [4.086, 1.512, 7.365], [11.656, 12.132, 12.966], [0.702, 14.085, 7.653], [9.916, 13.487, 3.882], [6.945, 4.073, 8.791], [14.06, 11.675, 10.589], [12.681, 5.288, 2.4], [6.733, 6.975, 0.263], [11.756, 7.994, 4.934], [7.921, 0.18, 7.069], [8.829, 6.248, 2.935], [2.474, 10.489, 8.305], [12.147, 8.495, 11.73], [14.237, 5.085, 11.021], [6.581, 12.118, 4.823], [12.941, 1.726, 4.303], [4.942, 13.515, 1.751], [14.376, 6.852, 14.332], [12.372, 0.196, 1.138]], "Te": [[9.601, 2.76, 1.833], [8.251, 14.203, 14.222], [6.253, 1.585, 3.589], [8.232, 11.717, 1.04], [1.578, 4.034, 3.697], [0.71, 6.229, 5.123], [8.542, 10.392, 7.989], [14.378, 3.853, 7.269], [0.993, 8.116, 3.077], [8.58, 8.188, 10.692], [13.318, 7.962, 8.069], [4.732, 10.373, 13.129], [13.816, 0.91, 9.49], [10.662, 4.996, 9.516], [5.2, 9.188, 6.252]]}}, "structure_relaxed_by_dft": {"cubic_cell_side_angstrom": 14.452, "positions_angstrom": {"Ge": [[12.097, 6.734, 0.555], [7.787, 8.933, 5.995], [10.653, 4.798, 3.32], [4.667, 14.437, 9.138], [5.759, 6.815, 7.577], [14.185, 12.66, 3.806], [2.871, 6.258, 10.93], [10.158, 8.225, 3.263], [2.031, 0.55, 14.389], [10.49, 11.796, 10.831], [13.959, 13.659, 12.178], [5.687, 11.371, 0.958], [11.371, 10.73, 8.608], [5.814, 3.058, 10.648], [13.239, 5.548, 8.965], [5.752, 3.206, 6.954], [2.315, 10.597, 4.779], [7.691, 14.269, 4.694], [10.833, 14.253, 13.768], [14.126, 7.323, 12.081], [4.864, 7.845, 1.435], [11.1, 0.929, 3.112], [7.123, 12.472, 7.156], [12.274, 2.949, 6.211], [5.485, 5.807, 13.049], [4.215, 4.33, 3.637], [1.308, 8.605, 9.026], [1.419, 12.512, 9.254], [13.337, 9.523, 3.934], [2.891, 13.364, 2.981], [11.446, 0.037, 8.736], [10.626, 6.813, 11.488], [12.162, 2.769, 0.251], [3.076, 3.092, 12.905]], "Se": [[3.267, 8.737, 14.317], [6.818, 3.833, 12.653], [10.595, 1.963, 7.559], [8.829, 10.451, 12.059], [12.442, 11.289, 2.657], [14.314, 10.891, 5.67], [5.335, 12.223, 8.669], [7.44, 3.152, 5.242], [1.427, 12.875, 13.668], [5.368, 9.81, 2.684], [6.336, 0.755, 10.634], [1.644, 11.429, 2.409], [5.226, 6.997, 11.049], [9.711, 14.039, 10.326], [3.378, 5.152, 14.041], [0.84, 2.349, 13.277], [3.445, 3.408, 10.529], [2.681, 6.805, 8.453], [2.918, 13.768, 10.649], [2.928, 13.125, 5.288], [4.27, 4.902, 6.168], [11.184, 1.819, 12.615], [10.97, 8.759, 1.07], [4.252, 1.268, 13.818], [1.749, 0.9, 2.287], [8.731, 9.953, 3.984], [1.487, 8.735, 11.429], [10.822, 5.4, 13.493], [4.075, 6.795, 3.373], [11.692, 12.711, 7.249], [8.209, 6.798, 6.826], [10.778, 4.718, 5.673], [4.099, 1.524, 7.375], [11.753, 12.172, 13.0], [0.642, 14.179, 7.666], [9.909, 13.56, 3.929], [6.979, 4.047, 8.828], [14.119, 11.719, 10.595], [12.742, 5.424, 2.413], [6.738, 6.892, 0.294], [11.777, 8.035, 4.973], [7.892, 0.231, 7.054], [8.847, 6.261, 3.038], [2.467, 10.559, 8.273], [12.181, 8.587, 11.663], [14.269, 5.163, 11.085], [6.552, 12.17, 4.878], [13.041, 1.752, 4.282], [4.962, 13.539, 1.756], [14.4, 7.109, 14.403], [12.426, 0.18, 1.176]], "Te": [[9.699, 2.778, 1.909], [8.33, 14.244, 14.349], [6.183, 1.664, 3.591], [8.258, 11.759, 1.123], [1.534, 3.988, 3.683], [0.626, 6.156, 5.151], [8.542, 10.463, 8.069], [0.052, 3.911, 7.309], [0.965, 8.131, 3.115], [8.591, 8.282, 10.756], [13.425, 8.011, 8.045], [4.902, 10.275, 13.164], [13.825, 0.924, 9.516], [10.729, 5.061, 9.515], [5.249, 9.135, 6.208]]}}, "run_times": ["melt and quench on a learned NEP in LAMMPS, and an anneal on PET-MAD-S 1.6, 6 runs (100 atoms): 1,192 to 1,267 s each on 4 vCPUs (Intel Xeon).", "r²SCAN+rVV10 relaxation in VASP, 6 runs (100 atoms): 483 to 1,555 s each on 16 vCPUs (AMD EPYC, Intel Xeon).", "r²SCAN response to a field in VASP, 4 runs (100 atoms): 2,566 to 3,490 s each on 16 vCPUs (AMD EPYC, Intel Xeon).", "r²SCAN+rVV10 force constants in VASP, 4 runs (100 atoms): 576 to 711 s each on 16 vCPUs (AMD EPYC, Intel Xeon).", "r²SCAN+rVV10 elastic constants in VASP, 6 runs (100 atoms): 810 to 1,229 s each on 16 vCPUs (AMD EPYC, Intel Xeon).", "HSE06 levels in VASP, 4 runs (100 atoms): 172 to 331 s each on 16 vCPUs (AMD EPYC, Intel Xeon).", "r²SCAN optical spectrum in VASP, 4 runs (100 atoms): 353 to 1,129 s each on 16 vCPUs (AMD EPYC, Intel Xeon)."]}